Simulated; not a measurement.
{"formula": "K3NpO4(O2)2", "space_group": "P2_1/c", "property": "effective masses", "method": {"name": "r²SCAN without spin–orbit coupling or phonons, as the bare bands' conductivity masses, averaged over each edge's carriers at 300 K", "program": "The DFT code and BoltzTraP2 26.3.1"}, "notes": ["A carrier's mass is the harmonic mean over directions.", "The distance to the next band is the least at one k-point, among the states within 0.1 eV of the edge.", "The moments are held in their order, which a real crystal may have lost at 300 K. Another order, even of nearly the same energy, can halve or double a heavy mass.", "Values are capped at 50 mₑ. A heavier mass is only rough, and the interpolation's noise can make it far too light.", "In reality an actinide's 5f bands are much changed by spin–orbit coupling and by correlation, which are left out, so the figures for any edge that is made of them are only a rough guide.", "The remaining notes are on the crystal's structure and ground state.", "Where the moments lie on non-metals, the gap in r²SCAN can be far narrower than a hybrid functional's.", "r²SCAN can choose the wrong magnetic order, or give one to a crystal that really has none."], "caution": "Some of these results are doubtful; see the notes after them.", "structure": {"cell": {"a": 6.644, "b": 8.766, "c": 8.243, "beta": 119.41}, "sites": [["K", "2a", 0, 0, 0], ["K", "4e", 0.4286, 0.2242, 0.4299], ["Np", "2c", 0, 0, 0.5], ["O", "4e", 0.1088, 0.2016, 0.5527], ["O", "4e", 0.1731, 0.5339, 0.8796], ["O", "4e", 0.3185, 0.5776, 0.3001], ["O", "4e", 0.4849, 0.0228, 0.1806]], "relaxed_in": "r²SCAN", "starting_structure": "a calculated one from the Alexandria database"}, "values": {"electron_mass_mₑ": "over 50", "electron_masses_by_direction_mₑ": {"at 5° from [101]": "over 50", "along b": "over 50", "at 9° from [10−1]": "over 50"}, "electron_density_of_states_mass_mₑ": 38, "effective_density_of_conduction_states_at_300_K_per_cm3": 5.9e+21, "distance_to_the_next_conduction_band_of_its_spin_eV": 0.0, "hole_mass_mₑ": 50, "hole_masses_by_direction_mₑ": {"at 10° from the normal to the bc plane": 19, "at 10° from c": "over 50", "along b": "over 50"}, "hole_density_of_states_mass_mₑ": 19, "effective_density_of_valence_states_at_300_K_per_cm3": 2e+21, "distance_to_the_next_valence_band_of_its_spin_eV": 0.0}, "ground_state": {"method": "r²SCAN", "program": "dft", "energy_above_hull_meV_per_atom": 55, "magnetic_order": "antiferromagnetic"}, "notes_on_the_results": {"notes": ["Electrons: 740 mₑ at 5° from [101], 3000 along b and 3400 at 9° from [10−1], with a harmonic mean of 1500. Their density-of-states mass, with all bands and valleys, is 38.2 mₑ. Two bands of one spin meet at the edge, to within 5 meV.", "Holes: 18.8 mₑ at 10° from the normal to the bc plane, 170 at 10° from c and 690 along b, with a harmonic mean of 49.6. Their density-of-states mass, with all bands and valleys, is 18.7 mₑ. At the edge's own wavevector, the next band of its spin lies 0.01 eV lower. Among the states within 0.1 eV of the edge, that vertical distance falls to zero.", "The gap of these bands, 0.81 eV, is well under HSE06's, 2.53, so their edges may be other states than the real ones, or have other shapes.", "The magnetic cell is twice as large as the crystal's primitive cell. That folds the bands, so the next band can be the same one, brought from another wavevector."], "on_the_method": {"known_error": "We have no test on magnets or on bands as narrow as its electrons' and holes', whose masses depend strongly on the functional, and whose real carriers often hop as small polarons."}}, "run_times": {"this_property": ["r²SCAN single point with band energies, 4 runs (48 atoms, 54 k-points, spin-polarised): from 3.6 min (bands at 22 k-points) to 14 min (bands at 320 k-points) on 16 vCPUs (Intel Xeon), summing to 36 min.", "BoltzTraP2, band interpolation and Boltzmann transport (48 atoms, 28 bands, 34 irreducible k-points): 5 s on 4 vCPUs (AMD EPYC).", "Together these used 9.7 vCPU-hours."]}}